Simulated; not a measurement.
{"formula": "AsS5F", "space_group": "P1", "property": "Raman spectrum", "method": {"name": "harmonic modes at Γ, from force constants by displacements in r²SCAN+rVV10, and Born charges and Raman tensors by perturbation theory in r²SCAN, with Placzek's formula for a powder's areas at 532 nm and 300 K, off resonance", "program": "The DFT code, with our own scripts for the modes, their symmetries and their areas", "known_error": "In our tests on 40 insulators, half of 110 measured Raman lines were met within 1.4%, and nine in ten within 7%; the line of largest area was the one that is measured strongest in 8 of 10 crystals (whose spectra we took from memory), and no efficiency was set against a measured one."}, "notes": ["Strongest means of largest area. Widths aren't calculated, and a narrow line may stand taller.", "Only a few kinds of bond are examined in naming a mode's motion, so it may also stretch others.", "Stability away from Γ wasn't calculated.", "The remaining notes are on the crystal's structure and ground state.", "The gap in r²SCAN+rVV10 is typically 20 to 30% too narrow, by our tests."], "caution": "Some of these results are doubtful; see the notes after them.", "values": {"lines_allowed_by_symmetry": 18, "strongest_line_cm-1": 369, "strongest_line_percent_of_area": 13, "strongest_line_efficiency_1e-9_per_cm_per_sr": 750, "total_efficiency_1e-9_per_cm_per_sr": 6000, "lines": [{"frequency_cm-1": 32, "symmetry": "A", "area_percent_of_strongest": null, "kinetic_energy_and_motion": "S 85%"}, {"frequency_cm-1": 55, "symmetry": "A", "area_percent_of_strongest": 19, "kinetic_energy_and_motion": "S 78%, As 17%"}, {"frequency_cm-1": 55, "symmetry": "A", "area_percent_of_strongest": 73, "kinetic_energy_and_motion": "S 86%"}, {"frequency_cm-1": 79, "symmetry": "A", "area_percent_of_strongest": 18, "kinetic_energy_and_motion": "S 74%, As 18%"}, {"frequency_cm-1": 96, "symmetry": "A", "area_percent_of_strongest": 17, "kinetic_energy_and_motion": "S 68%, F 18%"}, {"frequency_cm-1": 131, "symmetry": "A", "area_percent_of_strongest": 37, "kinetic_energy_and_motion": "S 45%, F 36%, As 19%"}, {"frequency_cm-1": 148, "symmetry": "A", "area_percent_of_strongest": 33, "kinetic_energy_and_motion": "S 59%, F 37%"}, {"frequency_cm-1": 192, "symmetry": "A", "area_percent_of_strongest": 20, "kinetic_energy_and_motion": "F 64%, S 22%; turns AsF groups"}, {"frequency_cm-1": 219, "symmetry": "A", "area_percent_of_strongest": 31, "kinetic_energy_and_motion": "S 100%"}, {"frequency_cm-1": 224, "symmetry": "A", "area_percent_of_strongest": 19, "kinetic_energy_and_motion": "S 98%"}, {"frequency_cm-1": 244, "symmetry": "A", "area_percent_of_strongest": 55, "kinetic_energy_and_motion": "S 49%, As 33%, F 17%"}, {"frequency_cm-1": 307, "symmetry": "A", "area_percent_of_strongest": 70, "kinetic_energy_and_motion": "S 79%, As 19%"}, {"frequency_cm-1": 369, "symmetry": "A", "area_percent_of_strongest": 100, "kinetic_energy_and_motion": "S 68%, As 30%"}, {"frequency_cm-1": 405, "symmetry": "A", "area_percent_of_strongest": 59, "kinetic_energy_and_motion": "S 100%; stretches S–S"}, {"frequency_cm-1": 410, "symmetry": "A", "area_percent_of_strongest": 21, "kinetic_energy_and_motion": "S 100%; stretches S–S"}, {"frequency_cm-1": 493, "symmetry": "A", "area_percent_of_strongest": 99, "kinetic_energy_and_motion": "S 100%; stretches S–S"}, {"frequency_cm-1": 521, "symmetry": "A", "area_percent_of_strongest": 69, "kinetic_energy_and_motion": "S 100%; stretches S–S"}, {"frequency_cm-1": 554, "symmetry": "A", "area_percent_of_strongest": 58, "kinetic_energy_and_motion": "F 81%, As 18%; stretches As–F"}], "optical_modes_by_where_symmetry_allows_them": {"Raman and infrared": "18A"}, "mean_electronic_permittivity": 5.39}, "structure": {"cell": {"a": 4.471, "b": 4.631, "c": 8.088, "alpha": 104.14, "beta": 88.26, "gamma": 100.81}, "sites": [["As", "1a", 0, 0, 0], ["S", "1a", 0.0301, 0.2191, 0.7771], ["S", "1a", 0.0584, 0.71, 0.3356], ["S", "1a", 0.3819, 0.7096, 0.5149], ["S", "1a", 0.6662, 0.4283, 0.3858], ["S", "1a", 0.7462, 0.5144, 0.869], ["F", "1a", 0.375, 0.9183, -0.0148]], "relaxed_in": "r²SCAN+rVV10", "starting_structure": "a calculated one from the Alexandria database"}, "ground_state": {"method": "r²SCAN+rVV10", "program": "dft", "energy_above_hull_meV_per_atom": 101, "magnetic_order": "none"}, "notes_on_the_results": {"notes": ["Its lines under 50 cm⁻¹ aren't counted among the strongest, in the shares or in the efficiencies. They lie close to the laser's own line, and their areas go nearly as the inverse square of an unsure frequency. As calculated, and in percent of the strongest line above 50 cm⁻¹, the area is 184 at 32 cm⁻¹.", "The line at 493 cm⁻¹ is 99% as strong as the strongest, so a small error could make them change places.", "In the vibration at 369 cm⁻¹, with the largest move of an atom taken as 0.1 Å, the first-order changes of length include +0.03 to +0.14 Å for As–S (2.26 to 2.33 Å long, and changing most at 2.26).", "For the three strongest lines above 50 cm⁻¹, the sites with at least 15% of the kinetic energy are: S1 (63%) and As (30%) in the A line at 369 cm⁻¹; S3 (34%), S4 (34%) and S2 (32%) in the A line at 493 cm⁻¹; S4 (39%) and S2 (32%) in the A line at 55 cm⁻¹. An element's sites are numbered in the structure's order.", "With a least direct gap of only 1.46 eV in r²SCAN+rVV10, the Raman strengths are rough, and in our test a gap of 1.2 eV gave ZnO the wrong strongest line. They grow fast as a gap narrows, so any error in the gap shows in them, and a laser of 2.33 eV that is near the real gap, or above it, gives other strengths, by resonance.", "Polar modes are given at their transverse frequencies, with only the Raman area that is scattered within about 15 cm⁻¹ of those. Their longitudinal and oblique waves scatter at other frequencies, up to 574 cm⁻¹, and are left out of the lines, the total and the shares."]}, "run_times": {"this_property": ["r²SCAN+rVV10 finite-difference Γ-point phonons with their ground state (7 atoms, 168 k-points): 2.3 min on 16 vCPUs (Intel Xeon).", "r²SCAN DFPT permittivity and Born charges with their ground state (7 atoms, 168 k-points, further k-points of its own for the field's response): 42 s on 16 vCPUs (Intel Xeon).", "r²SCAN DFPT Raman tensors and χ⁽²⁾ with their ground state (7 atoms, 75 k-points, 224-point k-mesh for the density and further k-points of its own for the field's response): 2.8 min on 16 vCPUs (Intel Xeon).", "Together these used 92 vCPU-minutes."]}}